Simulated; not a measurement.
{"formula": "K3LiSi4", "space_group": "Pnma", "property": "surface energy and band edges", "of": {"face": "(1 0 1)", "termination": "2 K, with K at 0.10 Å beneath it as cut"}, "method": {"name": "r²SCAN on a slab, with HSE06 for the band edges that are marked so", "program": "dft", "known_error": "In our tests on ten faces, ionisation energies were on average 0.4 eV off in HSE06 and 0.8 in r²SCAN, and up to 1.1 and 1.7 too low (MgO), and seven faces' affinities 0.3 and 0.4 eV off on average, and up to 0.9 and 1.2; the surface energy is untested."}, "notes": ["The band edges are the crystal's own, and leave out the face's states in the gap.", "The slab is bare and stoichiometric. A learned potential (PET-OMat) chose its cut and starting positions, from which r²SCAN relaxed it, with its middle held. A reconstruction may have been missed.", "The remaining notes are on the crystal's structure and ground state.", "The gap in r²SCAN is typically 20 to 30% too narrow, by our tests."], "caution": "Some of these results are doubtful; see the notes after them.", "values": {"surface_energy_J_per_m2": 0.34, "ionisation_energy_eV": 2.81, "electron_affinity_eV": 0.86, "ionisation_energy_hse06_eV": 2.99, "electron_affinity_hse06_eV": 0.85, "gap_at_face_eV": 1.2, "filled_surface_states_above_valence_top_eV": 0.15, "empty_surface_states_below_conduction_bottom_eV": 0.59, "tensile_surface_stress_averaged_over_directions_N_per_m": 0.3, "outer_atoms_move_out_from_slab_middle_A": {"K": -0.52}}, "structure": {"cell": {"a": 7.636, "b": 9.715, "c": 12.281}, "sites": [["K", "4c", 0.1529, 0.25, 0.4006], ["K", "8d", 0.1559, 0.054, 0.6933], ["Li", "4a", 0, 0, 0], ["Si", "4c", 0.0124, 0.25, 0.916], ["Si", "4c", 0.1387, 0.25, 0.0982], ["Si", "8d", 0.2162, 0.6285, 0.4507]], "relaxed_in": "r²SCAN", "starting_structure": "a calculated one from the Materials Project", "slab": {"atoms": 96, "thickness_A": 19.5, "surface_cell": {"a": 9.71, "b": 14.46, "gamma": 90.0}}}, "ground_state": {"method": "r²SCAN", "program": "dft", "energy_above_hull_meV_per_atom": 4, "magnetic_order": "none"}, "notes_on_the_results": {"notes": ["Relaxing moves K atoms by up to 1.2 Å, so the values are of a face that has rearranged, and may no longer end as it was cut.", "The lowest of the face's empty states lies only 1.45 eV under the vacuum level, and so may reach well outside the face.", "The cut breaks 21.4 K–Si (3.42 to 3.93 Å) bonds per nm², besides 8.5 K–K (3.95 to 4.07 Å) and 2.8 K–Li (3.58 Å) contacts, for the two new faces together."]}, "run_times": {"this_property": ["The learned potential PET-OMat, first guess at the structure, which DFT may not use (32 atoms): 13 s on 4 vCPUs (AMD EPYC).", "The learned potential PET-OMat, screening and relaxations of candidate slabs, 3 runs (at most 128 atoms): from 2.1 min (1 face) to 12 min (13 faces) on 16 vCPUs (AMD EPYC), summing to 16 min.", "r²SCAN relaxation in a fixed cell, 6 runs (cell with vacuum): from 20 s (32 atoms, 6 k-points, 5 steps) to 1.7 min (96 atoms, 6 k-points, 6 steps) on 16 vCPUs (AMD EPYC), summing to 5.6 min.", "r²SCAN single point, 5 runs (32 atoms): from 23 s (18 k-points) to 43 s (9 k-points, cell with vacuum) on 4 vCPUs (AMD EPYC), summing to 2.4 min.", "r²SCAN single point, 10 runs: from 13 s (64 atoms, 2 k-points, cell with vacuum) to 3.4 min (96 atoms, 40 k-points, cell with vacuum) on 16 vCPUs (AMD EPYC), summing to 8.7 min.", "r²SCAN single point with band energies, 3 runs (cell with vacuum): from 68 s (64 atoms, 9 k-points, bands at 14 k-points) to 2.1 min (96 atoms, 6 k-points, bands at 14 k-points) on 16 vCPUs (AMD EPYC), summing to 5.2 min.", "r²SCAN single point with band energies (32 atoms, 12 k-points, bands at 1 k-point): 23 s on 4 vCPUs (AMD EPYC).", "HSE06 single point with band energies (32 atoms, 12 k-points, bands at 4 k-points): 31 s on 32 vCPUs (AMD EPYC).", "HSE06 single point, 3 runs (cell with vacuum): from 30 s (32 atoms, 4 k-points) to 84 s (64 atoms, 2 k-points) on 16 vCPUs (AMD EPYC), summing to 2.7 min.", "Together these used 11 vCPU-hours.", "These runs were for 4 cuts of its faces together."]}}